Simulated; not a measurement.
{"series": "Ions by the loss of H from MCp2H2, in the gas", "what_changes": "the central atom, M", "about": "These values are gathered from the members' own records, and the series may have further members that aren't given here. A pair of members is compared in the methods that have both. The methods disagree on it if two put it in opposite orders, each by more than any stated margin, and it's otherwise too close to tell if one is within that margin. Signs are counted likewise. A percentage is null where the mean size is within the margin. Agreement between methods doesn't show that they're right.", "quantities": [{"quantity": "the threshold at 0 K of dissociative attachment, with the electron on what is lost, in eV", "methods_and_checks": ["A threshold is the least energy that an electron has to bring for the parts at rest, with no barrier or resonance calculated, and a negative one means that the step gives out energy. Single points in PySCF, in a triple-zeta basis with diffuse functions (quadruple zeta for CCSD(T)), on ωB97X-D3(BJ) structures, with a shared spin–orbit shift and, unless the value is vertical, zero-point energy. A member may never have been made. Each ion has the lowest form that any start reached. Other isomers weren't searched for, and may lie lower. Thresholds of attachment aren't checked against measurements."], "members": [{"member": "e⁻ + HfCp2H2 → HfCp2H + H⁻", "ωB97M-V": 2.4, "PBE0-D3(BJ)": 2.42, "r²SCAN-D4": 2.37, "B2GP-PLYP-D3(BJ)": 2.59}, {"member": "e⁻ + MoCp2H2 → MoCp2H + H⁻", "ωB97M-V": 2.01, "PBE0-D3(BJ)": 2.12, "r²SCAN-D4": 2.09, "B2GP-PLYP-D3(BJ)": 2.38}, {"member": "e⁻ + WCp2H2 → WCp2H + H⁻", "ωB97M-V": 2.31, "PBE0-D3(BJ)": 2.43, "r²SCAN-D4": 2.38, "B2GP-PLYP-D3(BJ)": 2.62}], "agreement": {"margin": 0.05, "all methods": {"on_each_member's_sign": {"agree": 3, "disagree": 0}, "on_each_pair's_order": {"agree": 2, "disagree": 0, "too_close_to_tell": 1}}, "PBE0-D3(BJ) against ωB97M-V": {"on_each_member's_sign": {"agree": 3, "disagree": 0}, "on_each_pair's_order": {"agree": 2, "disagree": 0, "too_close_to_tell": 1}, "mean_difference": 0.0833, "mean_absolute_difference_as_percent_of_the_mean_size": 3.7, "mean_absolute_difference_in_changes_between_members_as_percent_of_their_mean_size": 25.6}, "r²SCAN-D4 against ωB97M-V": {"on_each_member's_sign": {"agree": 3, "disagree": 0}, "on_each_pair's_order": {"agree": 2, "disagree": 0, "too_close_to_tell": 1}, "mean_difference": 0.04, "mean_absolute_difference_as_percent_of_the_mean_size": 2.7, "mean_absolute_difference_in_changes_between_members_as_percent_of_their_mean_size": 28.2}, "B2GP-PLYP-D3(BJ) against ωB97M-V": {"on_each_member's_sign": {"agree": 3, "disagree": 0}, "on_each_pair's_order": {"agree": 2, "disagree": 0, "too_close_to_tell": 1}, "mean_difference": 0.29, "mean_absolute_difference_as_percent_of_the_mean_size": 12.9, "mean_absolute_difference_in_changes_between_members_as_percent_of_their_mean_size": 46.2}}}, {"quantity": "the threshold at 0 K of dissociative ionisation, in eV", "methods_and_checks": ["A threshold is the least energy that an electron has to bring for the parts at rest, with no barrier or resonance calculated, and a negative one means that the step gives out energy. Single points in PySCF, in a triple-zeta basis with diffuse functions (quadruple zeta for CCSD(T)), on ωB97X-D3(BJ) structures, with a shared spin–orbit shift and, unless the value is vertical, zero-point energy. A member may never have been made. Each ion has the lowest form that any start reached. Other isomers weren't searched for, and may lie lower. The check that follows covers only the members that are marked as within it. On 16 measured thresholds of dissociative ionisation (of halomethanes, three hydrides and three carbonyls), ωB97M-V is off by a mean of 0.25 eV (2.1%), which passes the limit of 3% that was set beforehand, as do its trends."], "members": [{"member": "e⁻ + HfCp2H2 → HfCp2H⁺ + H + 2 e⁻", "ωB97M-V": 8.81, "PBE0-D3(BJ)": 8.67, "r²SCAN-D4": 8.83, "B2GP-PLYP-D3(BJ)": 8.74}, {"member": "e⁻ + MoCp2H2 → MoCp2H⁺ + H + 2 e⁻", "ωB97M-V": 8.79, "PBE0-D3(BJ)": 8.69, "r²SCAN-D4": 8.78, "B2GP-PLYP-D3(BJ)": 8.97}, {"member": "e⁻ + WCp2H2 → WCp2H⁺ + H + 2 e⁻", "ωB97M-V": 8.93, "PBE0-D3(BJ)": 8.91, "r²SCAN-D4": 9.0, "B2GP-PLYP-D3(BJ)": 9.12}], "agreement": {"margin": 0.05, "all methods": {"on_each_member's_sign": {"agree": 3, "disagree": 0}, "on_each_pair's_order": {"agree": 2, "disagree": 0, "too_close_to_tell": 1}}, "PBE0-D3(BJ) against ωB97M-V": {"on_each_member's_sign": {"agree": 3, "disagree": 0}, "on_each_pair's_order": {"agree": 2, "disagree": 0, "too_close_to_tell": 1}, "mean_difference": -0.0867, "mean_absolute_difference_as_percent_of_the_mean_size": 1.0, "mean_absolute_difference_in_changes_between_members_as_percent_of_their_mean_size": 85.7}, "r²SCAN-D4 against ωB97M-V": {"on_each_member's_sign": {"agree": 3, "disagree": 0}, "on_each_pair's_order": {"agree": 2, "disagree": 0, "too_close_to_tell": 1}, "mean_difference": 0.0267, "mean_absolute_difference_as_percent_of_the_mean_size": 0.4, "mean_absolute_difference_in_changes_between_members_as_percent_of_their_mean_size": 57.1}, "B2GP-PLYP-D3(BJ) against ωB97M-V": {"on_each_member's_sign": {"agree": 3, "disagree": 0}, "on_each_pair's_order": {"agree": 2, "disagree": 0, "too_close_to_tell": 1}, "mean_difference": 0.1, "mean_absolute_difference_as_percent_of_the_mean_size": 1.7, "mean_absolute_difference_in_changes_between_members_as_percent_of_their_mean_size": 185.7}}}, {"quantity": "the threshold at 0 K of dissociative attachment, with the electron on what remains, in eV", "methods_and_checks": ["A threshold is the least energy that an electron has to bring for the parts at rest, with no barrier or resonance calculated, and a negative one means that the step gives out energy. Single points in PySCF, in a triple-zeta basis with diffuse functions (quadruple zeta for CCSD(T)), on ωB97X-D3(BJ) structures, with a shared spin–orbit shift and, unless the value is vertical, zero-point energy. A member may never have been made. Each ion has the lowest form that any start reached. Other isomers weren't searched for, and may lie lower. Thresholds of attachment aren't checked against measurements."], "members": [{"member": "e⁻ + HfCp2H2 → HfCp2H⁻ + H", "note": "The methods disagree on the spin of HfCp2H⁻: the singlet is lower in B2GP-PLYP-D3(BJ), by up to 0.05 eV. The relaxed HfCp2H⁻ is taken as the triplet in every method.", "ωB97M-V": 3.06, "PBE0-D3(BJ)": 2.75, "r²SCAN-D4": 2.73, "B2GP-PLYP-D3(BJ)": 2.95}, {"member": "e⁻ + MoCp2H2 → MoCp2H⁻ + H", "ωB97M-V": 2.19, "PBE0-D3(BJ)": 2.14, "r²SCAN-D4": 2.16, "B2GP-PLYP-D3(BJ)": 2.07}, {"member": "e⁻ + WCp2H2 → WCp2H⁻ + H", "ωB97M-V": 2.57, "PBE0-D3(BJ)": 2.47, "r²SCAN-D4": 2.48, "B2GP-PLYP-D3(BJ)": 2.38, "CCSD(T)": 2.42}], "agreement": {"margin": 0.05, "all methods": {"on_each_member's_sign": {"agree": 3, "disagree": 0}, "on_each_pair's_order": {"agree": 3, "disagree": 0}}, "PBE0-D3(BJ) against ωB97M-V": {"on_each_member's_sign": {"agree": 3, "disagree": 0}, "on_each_pair's_order": {"agree": 3, "disagree": 0}, "mean_difference": -0.153, "mean_absolute_difference_as_percent_of_the_mean_size": 5.9, "mean_absolute_difference_in_changes_between_members_as_percent_of_their_mean_size": 29.9}, "r²SCAN-D4 against ωB97M-V": {"on_each_member's_sign": {"agree": 3, "disagree": 0}, "on_each_pair's_order": {"agree": 3, "disagree": 0}, "mean_difference": -0.15, "mean_absolute_difference_as_percent_of_the_mean_size": 5.8, "mean_absolute_difference_in_changes_between_members_as_percent_of_their_mean_size": 34.5}, "B2GP-PLYP-D3(BJ) against ωB97M-V": {"on_each_member's_sign": {"agree": 3, "disagree": 0}, "on_each_pair's_order": {"agree": 3, "disagree": 0}, "mean_difference": -0.14, "mean_absolute_difference_as_percent_of_the_mean_size": 5.4, "mean_absolute_difference_in_changes_between_members_as_percent_of_their_mean_size": 9.2}}}]}